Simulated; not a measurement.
{"formula": "Ni2Ru2Rh", "space_group": "C2/m", "property": "orbital make-up of the electronic states", "method": {"name": "r²SCAN, with Löwdin's projections of the states", "program": "our DFT code", "known_error": "In our tests on 61 crystals, our DFT code and VASP agreed within 0.05 eV on a centre and 1 point on a share nine times in ten, but another choice of orbitals often changes a share by 10 to 60% of itself, and typically moves a centre by 0.1 eV, or by 0.3 for an early metal's d and 0.7 for a metal's p."}, "notes": ["Our DFT code projects the states on free atoms' orbitals, made orthogonal by Löwdin's method, and our own script averages over energy, so counts and shares are approximate.", "A shell's centre is the mean energy of the middle 80% of its filled states, over all its element's atoms, and its marks are the means around their 10% and 90% points. Its count includes its share of the bonds, so a formally empty shell has one too.", "Energies are from the Fermi level, and states are counted down to −12 eV. A shell may have gaps between its marks, so its centre is a mean and needn't be a level. Weight in a distant band can pull a mark far out, and the centre too.", "Densities of states are of both spins, and are converged to about 5%, except beside narrow peaks and in dips. Those at the Fermi level are averaged over about 0.1 eV, so beside a steep edge they take in its tail.", "The rest of the states lies in shells that aren't named, such as most elements' outer s, or in no orbital, as between the atoms. Most metals' empty p shells aren't projected on, so their neighbours' counts and shares take in part of that weight."], "values": {"filled_shells": {"Ni 3d": {"electrons_per_atom": 8.8, "centre_eV": -2.06, "lower_mark_eV": -4.3, "upper_mark_eV": -0.6}, "Ru 4d": {"electrons_per_atom": 7.2, "centre_eV": -3.26, "lower_mark_eV": -5.6, "upper_mark_eV": -0.7}, "Rh 4d": {"electrons_per_atom": 8.2, "centre_eV": -3.51, "lower_mark_eV": -5.6, "upper_mark_eV": -0.9}}, "states_at_the_fermi_level_per_eV_per_atom": 1.06, "mean_states_per_eV_per_atom_in_ranges_from_the_fermi_level": {"−1.5 to 0 eV": 1.48, "−0.3 to 0 eV": 1.06, "0 to 0.3 eV": 1.09, "0 to 1.5 eV": 1.06}, "shares_at_the_fermi_level_percent": {"Ru 4d": 45, "Ni 3d": 35, "Rh 4d": 15, "the rest": 5}, "states_at_the_fermi_level_per_eV_per_atom_of_its_element": {"Ni 3d": 0.92, "Ru 4d": 1.19, "Rh 4d": 0.78}}, "structure": {"cell": {"a": 8.228, "b": 3.642, "c": 8.263, "beta": 91.28}, "sites": [["Ni", "4i", 0.0478, 0, 0.3469], ["Ni", "4i", 0.1472, 0, 0.0474], ["Ru", "4i", 0.3513, 0, 0.4543], ["Ru", "4i", 0.45, 0, 0.1461], ["Rh", "4i", 0.2507, 0, 0.7549]], "relaxed_in": "r²SCAN", "starting_structure": "a calculated one from the Alexandria database"}, "ground_state": {"method": "r²SCAN", "program": "our DFT code", "energy_above_hull_meV_per_atom": 88, "magnetic_order": "none"}, "notes_on_the_results": {"notes": ["Within 1.5 eV of the Fermi level the density of states, per eV and atom and averaged over about 0.1 eV, is highest (1.88) at −1.30 eV. Within 1.5 eV of the Fermi level it is lowest (0.44) at the upper end of that range."]}, "run_times": {"this_property": ["Our DFT code, r²SCAN single point with density of states (10 atoms, 605 k-points, 3,200-point k-mesh for the density of states): 90 s on 16 vCPUs (Intel Xeon)."]}}